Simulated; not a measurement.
{"formula": "Sr2MgBi2", "space_group": "Cmc2_1", "property": "electronic permittivity and Born charges", "method": {"name": "HSE06 perturbation theory, with the ions held, on the structure from r²SCAN+rVV10", "program": "dft", "known_error": "In our tests of HSE06 on 19 crystals without moments, the electronic permittivity was typically 2% from the measured one, and at worst 35% too low."}, "notes": ["The structure's stability wasn't tested in HSE06.", "The remaining notes are on the crystal's structure and ground state.", "The ground state's two gaps alone don't show whether spin–orbit coupling has inverted the bands.", "Without spin–orbit coupling, the gap in r²SCAN+rVV10 of a compound of Pb, Bi or Po can be far wider than the real one, as it is in PbTe and Bi₂Te₃.", "With spin–orbit coupling a gap in r²SCAN+rVV10 is usually too narrow, unless the bands are inverted, so it needn't be nearer the real one than the gap without."], "caution": "Some of these results are doubtful; see the notes after them.", "values": {"electronic_permittivity": null, "refractive_index": null, "principal_refractive_indices": null, "birefringence": null, "reflectance_below_the_gap": null, "electronic_polarisability_Å3_per_formula_unit": null, "electronic_permittivity_tensor": null, "born_charges_e": null}, "structure": {"cell": {"a": 4.862, "b": 18.159, "c": 7.985}, "sites": [["Sr", "4a", 0, 0.0268, 0], ["Sr", "4a", 0, 0.2021, 0.3256], ["Mg", "4a", 0, 0.4047, 0.158], ["Bi", "4a", 0, 0.1725, 0.7499], ["Bi", "4a", 0, 0.4345, 0.7861]], "relaxed_in": "r²SCAN+rVV10", "starting_structure": "a calculated one from the Open Quantum Materials Database"}, "ground_state": {"method": "r²SCAN+rVV10", "program": "dft", "energy_above_hull_meV_per_atom": 0, "magnetic_order": "none"}, "notes_on_the_results": {"notes": ["Those differ slightly, which adds to the error of any difference between the runs, and can by itself fail a check.", "The numbers that follow are only as calculated, and are too unsure to count as results. The response to a field didn't converge with the k-points of our usual mesh, and no finer one was run.", "Electronic permittivity ε∞, with the ions held: 9.61 along a, 9.33 along b and 9.37 along c, with a mean of 9.44. Well below the gap and above the vibrations, the mean gives a refractive index of 3.072, and the birefringence is 0.045.", "Born charges in e, as means over directions: Sr1 +1.95 (principal values +1.36, +2.22 and +2.27), Sr2 +2.45 (principal values +1.75, +2.37 and +3.22), Mg +1.68 (principal values +1.43, +1.62 and +2.00), Bi1 −3.03 (principal values −3.38, −3.13 and −2.58), Bi2 −3.05 (principal values −3.31, −3.26 and −2.57).", "Where the gap without exact exchange is narrow or closed, as it is here, HSE06's electronic permittivity can be far off.", "Spin–orbit coupling may invert the bands, and these values, which leave it out, could then be far off."]}, "run_times": {"this_property": ["HSE06 single point (10 atoms, 24 k-points): 32 s on 16 vCPUs (AMD EPYC).", "HSE06 DFPT permittivity and Born charges with their ground state (10 atoms, 24 k-points): 17 min on 32 vCPUs (AMD EPYC).", "r²SCAN DFPT permittivity and Born charges with their ground state (10 atoms, 24 k-points): 63 s on 16 vCPUs (AMD EPYC).", "r²SCAN DFPT permittivity and Born charges with their ground state (10 atoms, 60 k-points, 405-point k-mesh for the density and further k-points of its own for the field's response): 2.3 min on 16 vCPUs (AMD EPYC).", "Together these used 10 vCPU-hours."]}}